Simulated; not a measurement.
{"material": "amorphous Co₆₇B₃₃", "nominal_atomic_percent": {"B": 33.0, "Co": 67.0}, "how_its_cells_were_made": "The learned potential PET-OMat-S 1.0 cooled 4 melts of about 100 atoms (starting temperature 2400 to 2600 K) at 67 to 71 K/ps, with its pressure corrected to DFT's, to 45% of their starting temperature, and then to 300 K in a few ps. VASP, in r²SCAN at one k-point, with collinear spin from a ferromagnetic start, then relaxed each glass's atoms and volume at 0 K. So fast a quench leaves more disorder than a real glass has, and the composition may really crystallise or unmix.", "cell": "Number 3 of 4. One cell's values scatter about the glass's.", "atoms_in_the_cell": {"B": 33, "Co": 67}, "structure": {"method": "A learned potential's quench, relaxed in r²SCAN by VASP.", "cubic_cell_side_angstrom": 9.653, "positions_angstrom": {"B": [[4.13, 5.77, 5.29], [7.36, 6.21, 7.27], [2.66, 7.2, 2.57], [3.83, 7.64, 8.72], [7.72, 2.86, 9.59], [2.86, 2.82, 1.53], [7.45, 0.08, 2.58], [2.65, 4.8, 4.33], [4.75, 2.28, 6.28], [4.87, 8.81, 5.3], [0.23, 7.63, 9.0], [1.19, 6.73, 6.22], [5.66, 7.04, 2.54], [2.65, 8.69, 1.68], [2.66, 1.08, 4.1], [7.31, 9.54, 7.91], [8.68, 6.02, 2.49], [6.16, 3.24, 4.2], [9.21, 3.43, 7.02], [2.01, 0.29, 8.08], [8.04, 8.1, 5.02], [3.75, 9.15, 7.69], [6.41, 1.92, 5.54], [6.88, 3.14, 2.58], [4.53, 4.2, 8.76], [0.19, 2.72, 3.27], [5.89, 4.95, 4.85], [5.2, 5.54, 1.51], [1.07, 5.4, 4.86], [5.0, 0.41, 0.84], [8.93, 2.12, 5.93], [3.97, 3.64, 7.12], [1.58, 5.0, 0.13]], "Co": [[6.54, 9.48, 4.42], [7.56, 4.63, 8.42], [5.61, 0.52, 6.72], [5.53, 5.17, 6.81], [0.91, 1.86, 7.35], [6.26, 8.66, 1.38], [6.01, 3.97, 0.61], [7.77, 7.65, 8.86], [8.35, 1.86, 1.94], [7.57, 7.55, 3.1], [4.37, 2.31, 0.29], [0.84, 8.85, 5.75], [8.23, 0.22, 6.02], [3.42, 1.0, 2.17], [9.44, 9.45, 8.09], [1.98, 8.0, 7.76], [0.74, 1.25, 4.68], [6.8, 1.06, 0.02], [1.47, 5.52, 2.77], [0.39, 7.71, 2.11], [5.51, 7.05, 4.58], [0.92, 3.54, 1.48], [1.0, 1.15, 2.2], [9.64, 3.72, 8.95], [9.41, 1.49, 0.02], [5.95, 1.31, 2.4], [8.23, 4.19, 1.4], [3.39, 9.42, 9.64], [9.07, 9.35, 3.65], [0.01, 6.98, 4.37], [3.06, 9.55, 5.83], [1.12, 9.19, 0.32], [9.01, 7.5, 6.85], [2.68, 2.38, 5.82], [5.52, 8.76, 8.75], [8.56, 9.05, 1.01], [4.03, 5.77, 3.13], [3.42, 4.66, 0.9], [4.66, 3.33, 2.61], [7.1, 6.32, 1.0], [8.91, 4.53, 3.76], [6.6, 7.97, 6.6], [4.24, 7.41, 6.68], [9.3, 5.24, 6.41], [2.31, 2.99, 3.43], [7.42, 3.72, 5.93], [2.58, 7.04, 4.72], [2.01, 1.73, 0.02], [8.01, 1.93, 7.75], [3.61, 1.54, 7.8], [5.85, 2.87, 7.94], [4.27, 3.82, 4.97], [6.53, 5.11, 3.02], [3.36, 5.78, 8.39], [4.62, 1.38, 4.44], [0.94, 5.91, 8.13], [4.32, 8.67, 3.23], [2.47, 4.99, 6.3], [2.38, 3.66, 8.42], [7.52, 6.08, 5.22], [5.69, 6.35, 8.81], [1.85, 8.97, 3.54], [2.02, 6.95, 0.48], [0.67, 3.45, 5.27], [4.27, 7.26, 1.06], [7.9, 1.99, 4.19], [9.42, 5.98, 0.56]]}}, "density": {"method": "The volume that VASP's r²SCAN gave after the learned potential's quench.", "known_error": "Against 31 measured amorphous metals it was 3% high on average, and its root-mean-square error in a change was 9%.", "g_per_cm3": 7.95}}